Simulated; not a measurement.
{"formula": "Pd5In2Sb", "space_group": "I4/mmm", "property": "electric field gradients and quadrupole couplings", "method": {"name": "r²SCAN", "program": "our DFT code", "known_error": "In our tests on 74 crystals, 83 quadrupole couplings of various elements lay typically 10% from the measured ones, and within 25% four times in five, though small ones can be far off."}, "notes": ["The gradients are for atoms at rest. Vzz is the tensor's principal value of largest size. A coupling is the size of eQVzz/h, for the isotope's tabulated quadrupole moment Q (Stone, IAEA, INDC(NDS)-0833, 2021). A site's number counts its element's sites in the structure's order.", "Spin–orbit coupling is left out, which can move the gradients at and beside In and Sb. In our tests it moved some heavy elements' by next to nothing, and Bi's in Bi₂Se₃ by over half."], "caution": "Some of these results are doubtful; see the notes after them.", "structure": {"cell": {"a": 4.655, "c": 12.55}, "sites": [["Pd", "2a", 0, 0, 0], ["Pd", "8g", 0, 0.5, 0.124], ["In", "4e", 0, 0, 0.2392], ["Sb", "2b", 0, 0, 0.5]], "relaxed_in": "r²SCAN", "starting_structure": "a calculated one from the Alexandria database"}, "values": {"sites": {"Pd1": {"Vzz_1e21_V_per_m2": -0.25, "asymmetry": 0.0, "isotope": "105Pd", "quadrupole_coupling_size_MHz": 4.03, "highest_NQR_line_MHz": 1.21}, "Pd2": {"Vzz_1e21_V_per_m2": 3.53, "asymmetry": 0.72, "isotope": "105Pd", "quadrupole_coupling_size_MHz": 56.3, "highest_NQR_line_MHz": 15.6}, "In": {"Vzz_1e21_V_per_m2": -0.43, "asymmetry": 0.0, "isotope": "115In", "quadrupole_coupling_size_MHz": 8.0, "highest_NQR_line_MHz": 1.33}, "Sb": {"Vzz_1e21_V_per_m2": 5.71, "asymmetry": 0.0, "Vzz_axis": "along c", "isotope": "121Sb", "quadrupole_coupling_size_MHz": 75.0, "highest_NQR_line_MHz": 22.5}}}, "ground_state": {"method": "r²SCAN", "program": "our DFT code", "energy_above_hull_meV_per_atom": 83, "magnetic_order": "none"}, "notes_on_the_results": {"notes": ["By Löwdin's projections, Sb's p orbital along the axis of Vzz holds 1.00 electrons, and the two across it 1.13 each on average. These counts move charge from anions to cations, so they compare only between sites with like neighbours, and to about 0.03 electron. In our tests an imbalance of under 0.2 electron followed the gradient poorly.", "The gradient at Pd1 and Pd2 is what is left of large parts that cancel. In our repeats of gradients over 0.3 × 10²¹ V/m² that passed our other checks, our DFT code's and VASP's sizes differed by over a quarter at 3 of 36 sites of Pd and 12 of 55 of Pt.", "At Pd1, Pd2 and In, a coarser mesh of k-points may change the gradient by up to a quarter, or by 0.04 × 10²¹ V/m² where it is small."]}, "run_times": {"this_property": ["Our DFT code, r²SCAN single point with electric field gradients (8 atoms, 3,087 k-points): 9 s on 16 vCPUs (AMD EPYC).", "Our DFT code, r²SCAN single point with electric field gradients (8 atoms, 1,600 k-points): 14 s on 4 vCPUs (AMD EPYC).", "Our DFT code, r²SCAN single point (8 atoms, 800 k-points): 13 s on 4 vCPUs (AMD EPYC).", "Together these used 4.2 vCPU-minutes."]}}